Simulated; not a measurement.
{"formula": "Y2Pd5In", "space_group": "I4mm", "property": "plasma frequency and Fermi velocity", "method": {"name": "r²SCAN", "program": "The DFT code and BoltzTraP2 26.3.1", "known_error": "In our tests on 28 metals, its plasma frequencies missed the measured ones by 13% in the median and were mostly too high, most of all in the magnets Fe and FeSn, at 1.7 and 2.6 times the measured."}, "notes": ["BoltzTraP2 interpolated the bands from 150 irreducible k-points. The sums over the Fermi surface are at 300 K, without spin–orbit coupling. The plasma frequency is Drude's, unscreened. All electrons are taken to have one mean free path λ, which isn't calculated. Correlations that make electrons heavier are left out."], "values": {"plasma_frequency_eV": 3.4, "rms_fermi_velocity_1e5_m_per_s": 4.53, "resistivity_times_mean_free_path_1e-16_ohm_m2": 21.0, "lowest_plasma_frequency_eV": 3.32, "highest_plasma_frequency_eV": 3.55, "resistivity_times_mean_free_path_along_best_axis_1e-16_ohm_m2": 17.9, "resistivity_times_mean_free_path_along_worst_axis_1e-16_ohm_m2": 22.9}, "structure": {"cell": {"a": 6.331, "c": 7.353}, "sites": [["Y", "4b", 0, 0.5, 0], ["Pd", "2a", 0, 0, 0.0183], ["Pd", "8c", 0.2218, 0.2218, 0.7403], ["In", "2a", 0, 0, 0.4094]], "relaxed_in": "r²SCAN", "starting_structure": "a calculated one from the Alexandria database"}, "ground_state": {"method": "r²SCAN", "program": "dft", "energy_above_hull_meV_per_atom": 95, "magnetic_order": "none"}, "notes_on_the_results": {"notes": ["The plasma frequency is 3.32 eV in the ab plane and 3.55 along c, with a root mean square of 3.40. On their own k-mesh, these sums have 0.40 states per eV and atom at the Fermi level.", "The resistivity times λ is 22.9 × 10⁻¹⁶ Ω m² in the ab plane and 17.9 along c, with a harmonic mean of 21.0."]}, "run_times": {"this_property": ["r²SCAN single point with band energies, 2 runs (8 atoms, 7×7×7 k-mesh): 22 s (bands at 59 k-points) and 56 s (bands at 150 k-points) on 4 vCPUs (Intel Xeon).", "r²SCAN single point with band energies (8 atoms, 7×7×7 k-mesh, bands at 320 k-points): 17 s on 16 vCPUs (AMD EPYC).", "BoltzTraP2, band interpolation and Boltzmann transport, 2 runs (8 atoms, 6 bands): 4 s (59 irreducible k-points) and 5 s (150 irreducible k-points) on 4 vCPUs (AMD EPYC).", "Together these used 10 vCPU-minutes."]}}